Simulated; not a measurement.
{"material": "amorphous Ge₀.₉Sc₀.₁O₁.₄₂N₀.₃₅ on 4H-SiC", "family": "amorphous insulators on GaN and silicon carbide", "design": {"channel": "4H-SiC", "host": "Ge", "guest": "Sc", "share": 0.1, "nitrogen": 0.2}, "what": "one periodic stack of amorphous Ge₀.₉Sc₀.₁O₁.₄₂N₀.₃₅ and 4H-SiC(0001), with two interfaces", "formula": "Sc4C120Ge36H24N16O66Si120", "method": "Quenched from the melt with the learned potential PET-MAD, and partly relaxed in r²SCAN with the channel's inner planes held. The barriers use this stack's line-up, HSE06 edges for the channel, and dielectric-dependent PBE0 edges for the vibrating glass. The channel is two mirrored halves, whose backs are capped with hydrogen and face each other across a gap.", "check_against_measurements": {"summary": "Barriers for holes were compared with 18 photoemission values from three groups, mostly of simple oxides on GaN. A change of insulator within one group's values was 0.63 eV off, against 1.03 eV for predicting no change, but among the metal oxides alone it was hardly better than predicting no change. Barriers for electrons failed the same check (1.6 eV off, no better than no change), and oxynitrides, the interface's own dipole and the other properties are unchecked.", "properties": {"barrier for holes": {"bar": "missed, with an error in a change of 0.63 eV, where 0.5 was allowed and predicting no change gives 1.03", "least_change_taken_as_resolved": "0.65 eV"}}, "failed": {"barrier for electrons": "an error in a change of 1.63 eV, against a bar of 0.50 and 1.60 for predicting no change"}}, "known_limit": "Against 12 measured cases on GaN and SiC, ten of this method's conduction edges were within about 0.8 eV, as often high as low. MgO's was about 3 eV too low, and that of an oxide of Al and Ti 1.5 eV too high. So a change in the barrier for electrons between insulators was no better than predicting none.", "caveats": ["By our own rule, a cell is partly crystallised if its cations' strongest Bragg peak is over half a perfect crystal's. Glassy ones have 0.15 to 0.4 of it, and some lie between.", "The hybrid's gaps of these glasses can miss those of real films by about 2 eV either way. Silica's is 9.9 eV against a measured 8.9 (Afanas'ev and Stesmans, 2000), and MgO's barriers on GaN are 2.3 eV for holes and 0.1 for electrons, against a measured 1.2 and 2.8 (Supardan and colleagues, 2019)."], "quench_ps": 14.4, "partly_crystallised": false, "strongest_bragg_peak_of_the_cations": 0.228, "barriers_ev": {"electrons": -0.123, "holes": 2.128}, "r2scan_gap_at_one_k_point_ev": 2.231, "largest_force_left_ev_angstrom": 0.124, "structure_from_learned_potential": {"lattice_angstrom": [[9.228, 5.328, 0.0], [-9.228, 5.328, 0.0], [0.0, 0.0, 47.978]], "sites_fractional": [["Si", 0.0014, 0.4989, 0.5716], ["Si", 0.1648, 0.8316, 0.5717], ["Si", 0.9961, 0.9973, 0.5715], ["Si", 0.1602, 0.3325, 0.5703], ["Si", 0.3351, 0.669, 0.5708], ["Si", 0.3295, 0.1662, 0.5719], ["Si", 0.493, 0.4948, 0.5725], ["Si", 0.6641, 0.8294, 0.571], ["Si", 0.5029, 0.0023, 0.5695], ["Si", 0.6622, 0.3282, 0.572], ["Si", 0.8322, 0.6672, 0.5725], ["Si", 0.8321, 0.1683, 0.5696], ["C", 0.1665, 0.6656, 0.5581], ["C", 0.3332, 0.0007, 0.559], ["C", 0.1632, 0.1647, 0.5582], ["C", 0.3313, 0.5001, 0.5581], ["C", 0.5008, 0.834, 0.5576], ["C", 0.4978, 0.3318, 0.5586], ["C", 0.6631, 0.662, 0.5589], ["C", 0.8305, 0.9989, 0.5582], ["C", 0.6662, 0.1672, 0.5568], ["C", 0.832, 0.4991, 0.5601], ["C", 0.9981, 0.8319, 0.5582], ["C", 0.9971, 0.3333, 0.557], ["Si", 0.1664, 0.6661, 0.5189], ["Si", 0.3331, 0.0004, 0.5191], ["Si", 0.166, 0.166, 0.5189], ["Si", 0.3332, 0.5001, 0.5189], ["Si", 0.5004, 0.8334, 0.5184], ["Si", 0.4996, 0.3332, 0.5192], ["Si", 0.6658, 0.6654, 0.5192], ["Si", 0.8329, 0.9997, 0.5188], ["Si", 0.6665, 0.167, 0.5181], ["Si", 0.833, 0.5001, 0.5196], ["Si", 0.9995, 0.8329, 0.519], ["Si", 0.9998, 0.3336, 0.5182], ["C", 0.1667, 0.5, 0.5057], ["C", 0.3333, 0.8333, 0.5057], ["C", 0.1667, 1.0, 0.5057], ["C", 0.3333, 0.3333, 0.5057], ["C", 0.5, 0.6667, 0.5057], ["C", 0.5, 0.1667, 0.5057], ["C", 0.6667, 0.5, 0.5057], ["C", 0.8333, 0.8333, 0.5057], ["C", 0.6667, 1.0, 0.5057], ["C", 0.8333, 0.3333, 0.5057], ["C", 0.0, 0.6667, 0.5057], ["C", 0.0, 0.1667, 0.5057], ["Si", 0.1667, 0.5, 0.4662], ["Si", 0.3333, 0.8333, 0.4662], ["Si", 0.1667, 1.0, 0.4662], ["Si", 0.3333, 0.3333, 0.4662], ["Si", 0.5, 0.6667, 0.4662], ["Si", 0.5, 0.1667, 0.4662], ["Si", 0.6667, 0.5, 0.4662], ["Si", 0.8333, 0.8333, 0.4662], ["Si", 0.6667, 1.0, 0.4662], ["Si", 0.8333, 0.3333, 0.4662], ["Si", 0.0, 0.6667, 0.4662], ["Si", 0.0, 0.1667, 0.4662], ["C", 0.1667, 0.6667, 0.4531], ["C", 0.3333, 0.0, 0.4531], ["C", 0.1667, 0.1667, 0.4531], ["C", 0.3333, 0.5, 0.4531], ["C", 0.5, 0.8333, 0.4531], ["C", 0.5, 0.3333, 0.4531], ["C", 0.6667, 0.6667, 0.4531], ["C", 0.8333, 0.0, 0.4531], ["C", 0.6667, 0.1667, 0.4531], ["C", 0.8333, 0.5, 0.4531], ["C", 0.0, 0.8333, 0.4531], ["C", 0.0, 0.3333, 0.4531], ["Si", 0.1667, 0.6667, 0.4137], ["Si", 0.3333, 0.0, 0.4137], ["Si", 0.1667, 0.1667, 0.4137], ["Si", 0.3333, 0.5, 0.4137], ["Si", 0.5, 0.8333, 0.4137], ["Si", 0.5, 0.3333, 0.4137], ["Si", 0.6667, 0.6667, 0.4137], ["Si", 0.8333, 0.0, 0.4137], ["Si", 0.6667, 0.1667, 0.4137], ["Si", 0.8333, 0.5, 0.4137], ["Si", 0.0, 0.8333, 0.4137], ["Si", 0.0, 0.3333, 0.4137], ["C", 1.0, 0.5, 0.4007], ["C", 0.1667, 0.8333, 0.4007], ["C", 0.0, 0.0, 0.4007], ["C", 0.1667, 0.3333, 0.4007], ["C", 0.3333, 0.6667, 0.4007], ["C", 0.3333, 0.1667, 0.4007], ["C", 0.5, 0.5, 0.4007], ["C", 0.6667, 0.8333, 0.4007], ["C", 0.5, 1.0, 0.4007], ["C", 0.6667, 0.3333, 0.4007], ["C", 0.8333, 0.6667, 0.4007], ["C", 0.8333, 0.1667, 0.4007], ["Si", 1.0, 0.5, 0.3613], ["Si", 0.1667, 0.8333, 0.3613], ["Si", 0.0, 0.0, 0.3613], ["Si", 0.1667, 0.3333, 0.3613], ["Si", 0.3333, 0.6667, 0.3613], ["Si", 0.3333, 0.1667, 0.3613], ["Si", 0.5, 0.5, 0.3613], ["Si", 0.6667, 0.8333, 0.3613], ["Si", 0.5, 1.0, 0.3613], ["Si", 0.6667, 0.3333, 0.3613], ["Si", 0.8333, 0.6667, 0.3613], ["Si", 0.8333, 0.1667, 0.3613], ["C", 0.1667, 0.6667, 0.3481], ["C", 0.3333, 0.0, 0.3481], ["C", 0.1667, 0.1667, 0.3481], ["C", 0.3333, 0.5, 0.3481], ["C", 0.5, 0.8333, 0.3481], ["C", 0.5, 0.3333, 0.3481], ["C", 0.6667, 0.6667, 0.3481], ["C", 0.8333, 0.0, 0.3481], ["C", 0.6667, 0.1667, 0.3481], ["C", 0.8333, 0.5, 0.3481], ["C", 0.0, 0.8333, 0.3481], ["C", 0.0, 0.3333, 0.3481], ["H", 0.1667, 0.6667, 0.3258], ["H", 0.3333, 0.0, 0.3258], ["H", 0.1667, 0.1667, 0.3258], ["H", 0.3333, 0.5, 0.3258], ["H", 0.5, 0.8333, 0.3258], ["H", 0.5, 0.3333, 0.3258], ["H", 0.6667, 0.6667, 0.3258], ["H", 0.8333, 0.0, 0.3258], ["H", 0.6667, 0.1667, 0.3258], ["H", 0.8333, 0.5, 0.3258], ["H", 0.0, 0.8333, 0.3258], ["H", 0.0, 0.3333, 0.3258], ["Si", 0.0001, 0.5059, 0.0017], ["Si", 0.1734, 0.8407, 0.0005], ["Si", 0.004, 0.005, 0.9992], ["Si", 0.1694, 0.3415, 0.9993], ["Si", 0.3361, 0.6723, 0.0027], ["Si", 0.3395, 0.1837, 0.996], ["Si", 0.5098, 0.5138, 0.9996], ["Si", 0.6732, 0.8376, 0.0008], ["Si", 0.5103, 0.0145, 0.9974], ["Si", 0.6735, 0.3407, 0.0009], ["Si", 0.8384, 0.6739, 0.0013], ["Si", 0.8371, 0.1677, 0.9999], ["C", 0.1692, 0.6726, 0.0145], ["C", 0.3395, 0.0119, 0.0105], ["C", 0.1709, 0.1747, 0.0113], ["C", 0.3377, 0.5047, 0.0132], ["C", 0.5047, 0.8419, 0.0121], ["C", 0.5047, 0.3422, 0.0119], ["C", 0.6729, 0.6731, 0.0142], ["C", 0.838, 0.0034, 0.0139], ["C", 0.6724, 0.173, 0.0132], ["C", 0.8364, 0.5068, 0.0142], ["C", 0.0064, 0.8399, 0.0132], ["C", 0.0028, 0.3387, 0.0128], ["Si", 0.1668, 0.6677, 0.0532], ["Si", 0.3347, 0.003, 0.0513], ["Si", 0.1677, 0.1681, 0.0516], ["Si", 0.3339, 0.5001, 0.0526], ["Si", 0.5011, 0.8357, 0.0521], ["Si", 0.5, 0.3343, 0.0518], ["Si", 0.6676, 0.6674, 0.053], ["Si", 0.8342, 0.0004, 0.0526], ["Si", 0.6672, 0.1671, 0.0523], ["Si", 0.8336, 0.5009, 0.0531], ["Si", 0.0011, 0.8346, 0.0525], ["Si", 0.0004, 0.3339, 0.0524], ["C", 0.1667, 0.5, 0.0655], ["C", 0.3333, 0.8333, 0.0655], ["C", 0.1667, 1.0, 0.0655], ["C", 0.3333, 0.3333, 0.0655], ["C", 0.5, 0.6667, 0.0655], ["C", 0.5, 0.1667, 0.0655], ["C", 0.6667, 0.5, 0.0655], ["C", 0.8333, 0.8333, 0.0655], ["C", 0.6667, 1.0, 0.0655], ["C", 0.8333, 0.3333, 0.0655], ["C", 0.0, 0.6667, 0.0655], ["C", 0.0, 0.1667, 0.0655], ["Si", 0.1667, 0.5, 0.105], ["Si", 0.3333, 0.8333, 0.105], ["Si", 0.1667, 1.0, 0.105], ["Si", 0.3333, 0.3333, 0.105], ["Si", 0.5, 0.6667, 0.105], ["Si", 0.5, 0.1667, 0.105], ["Si", 0.6667, 0.5, 0.105], ["Si", 0.8333, 0.8333, 0.105], ["Si", 0.6667, 1.0, 0.105], ["Si", 0.8333, 0.3333, 0.105], ["Si", 0.0, 0.6667, 0.105], ["Si", 0.0, 0.1667, 0.105], ["C", 0.1667, 0.6667, 0.1181], ["C", 0.3333, 0.0, 0.1181], ["C", 0.1667, 0.1667, 0.1181], ["C", 0.3333, 0.5, 0.1181], ["C", 0.5, 0.8333, 0.1181], ["C", 0.5, 0.3333, 0.1181], ["C", 0.6667, 0.6667, 0.1181], ["C", 0.8333, 0.0, 0.1181], ["C", 0.6667, 0.1667, 0.1181], ["C", 0.8333, 0.5, 0.1181], ["C", 0.0, 0.8333, 0.1181], ["C", 0.0, 0.3333, 0.1181], ["Si", 0.1667, 0.6667, 0.1574], ["Si", 0.3333, 0.0, 0.1574], ["Si", 0.1667, 0.1667, 0.1574], ["Si", 0.3333, 0.5, 0.1574], ["Si", 0.5, 0.8333, 0.1574], ["Si", 0.5, 0.3333, 0.1574], ["Si", 0.6667, 0.6667, 0.1574], ["Si", 0.8333, 0.0, 0.1574], ["Si", 0.6667, 0.1667, 0.1574], ["Si", 0.8333, 0.5, 0.1574], ["Si", 0.0, 0.8333, 0.1574], ["Si", 0.0, 0.3333, 0.1574], ["C", 1.0, 0.5, 0.1704], ["C", 0.1667, 0.8333, 0.1704], ["C", 0.0, 0.0, 0.1704], ["C", 0.1667, 0.3333, 0.1704], ["C", 0.3333, 0.6667, 0.1704], ["C", 0.3333, 0.1667, 0.1704], ["C", 0.5, 0.5, 0.1704], ["C", 0.6667, 0.8333, 0.1704], ["C", 0.5, 1.0, 0.1704], ["C", 0.6667, 0.3333, 0.1704], ["C", 0.8333, 0.6667, 0.1704], ["C", 0.8333, 0.1667, 0.1704], ["Si", 1.0, 0.5, 0.2099], ["Si", 0.1667, 0.8333, 0.2099], ["Si", 0.0, 0.0, 0.2099], ["Si", 0.1667, 0.3333, 0.2099], ["Si", 0.3333, 0.6667, 0.2099], ["Si", 0.3333, 0.1667, 0.2099], ["Si", 0.5, 0.5, 0.2099], ["Si", 0.6667, 0.8333, 0.2099], ["Si", 0.5, 1.0, 0.2099], ["Si", 0.6667, 0.3333, 0.2099], ["Si", 0.8333, 0.6667, 0.2099], ["Si", 0.8333, 0.1667, 0.2099], ["C", 0.1667, 0.6667, 0.2231], ["C", 0.3333, 0.0, 0.2231], ["C", 0.1667, 0.1667, 0.2231], ["C", 0.3333, 0.5, 0.2231], ["C", 0.5, 0.8333, 0.2231], ["C", 0.5, 0.3333, 0.2231], ["C", 0.6667, 0.6667, 0.2231], ["C", 0.8333, 0.0, 0.2231], ["C", 0.6667, 0.1667, 0.2231], ["C", 0.8333, 0.5, 0.2231], ["C", 0.0, 0.8333, 0.2231], ["C", 0.0, 0.3333, 0.2231], ["H", 0.1667, 0.6667, 0.2454], ["H", 0.3333, 0.0, 0.2454], ["H", 0.1667, 0.1667, 0.2454], ["H", 0.3333, 0.5, 0.2454], ["H", 0.5, 0.8333, 0.2454], ["H", 0.5, 0.3333, 0.2454], ["H", 0.6667, 0.6667, 0.2454], ["H", 0.8333, 0.0, 0.2454], ["H", 0.6667, 0.1667, 0.2454], ["H", 0.8333, 0.5, 0.2454], ["H", 0.0, 0.8333, 0.2454], ["H", 0.0, 0.3333, 0.2454], ["Ge", 0.8285, 0.8297, 0.6228], ["N", 0.2758, 0.9841, 0.6842], ["O", 0.7853, 0.2587, 0.9214], ["O", 0.3567, 0.2911, 0.7113], ["Ge", 0.9164, 0.8674, 0.696], ["O", 0.0526, 0.5907, 0.8704], ["O", 0.6475, 0.9398, 0.7517], ["O", 0.8347, 0.1485, 0.9665], ["O", 0.8211, 0.0387, 0.9012], ["O", 0.4323, 0.482, 0.8512], ["O", 0.5097, 0.7809, 0.928], ["Ge", 0.0003, 0.3341, 0.6278], ["N", 0.8991, 0.1722, 0.7478], ["N", 0.8885, 0.2803, 0.8602], ["Ge", 0.7816, 0.1772, 0.8901], ["O", 0.4125, 0.8401, 0.7869], ["Ge", 0.0294, 0.6434, 0.6928], ["N", 0.1499, 0.3296, 0.6056], ["Ge", 0.7775, 0.2568, 0.8286], ["N", 0.5191, 0.0309, 0.9614], ["O", 0.164, 0.8227, 0.6048], ["O", 0.6667, 0.3376, 0.8315], ["O", 0.2036, 0.608, 0.921], ["Ge", 0.6518, 0.5488, 0.7634], ["O", 0.2912, 0.2401, 0.8978], ["Ge", 0.4069, 0.3001, 0.9282], ["O", 0.3549, 0.54, 0.7924], ["O", 0.4998, 0.8971, 0.697], ["O", 0.9684, 0.7518, 0.7099], ["O", 0.3423, 0.2165, 0.9621], ["Ge", 0.878, 0.1087, 0.7849], ["O", 0.8315, 0.3134, 0.6476], ["Ge", 0.5505, 0.9078, 0.812], ["O", 0.2856, 0.3074, 0.6569], ["Sc", 0.3804, 0.8422, 0.9395], ["Ge", 0.2529, 0.1252, 0.6946], ["O", 0.6135, 0.4401, 0.679], ["O", 0.1469, 0.5731, 0.7721], ["N", 0.6041, 0.7689, 0.8193], ["Ge", 0.3396, 0.6704, 0.7711], ["O", 0.7668, 0.4845, 0.7731], ["N", 0.6599, 0.819, 0.6075], ["O", 0.8362, 0.6756, 0.822], ["Ge", 0.5686, 0.66, 0.9361], ["O", 0.7679, 0.8566, 0.7141], ["O", 0.3556, 0.697, 0.605], ["Ge", 0.7963, 0.8208, 0.8212], ["O", 0.7448, 0.7735, 0.9165], ["O", 0.3857, 0.8359, 0.6479], ["N", 0.0636, 0.0577, 0.7046], ["Ge", 0.2289, 0.4233, 0.6741], ["O", 0.6089, 0.0938, 0.8758], ["Ge", 0.0786, 0.4457, 0.799], ["O", 0.3205, 0.6638, 0.9684], ["O", 0.0342, 0.2644, 0.7983], ["Ge", 0.735, 0.8589, 0.8853], ["O", 0.8496, 0.6756, 0.9668], ["Ge", 0.3783, 0.7066, 0.7047], ["Sc", 0.1652, 0.6844, 0.6312], ["Ge", 0.6327, 0.7646, 0.7401], ["O", 0.9045, 0.4223, 0.8096], ["O", 0.6482, 0.3016, 0.6056], ["O", 0.1386, 0.4798, 0.651], ["O", 0.126, 0.3551, 0.7049], ["Ge", 0.9992, 0.6782, 0.9516], ["O", 0.8288, 0.6796, 0.607], ["Ge", 0.1598, 0.513, 0.9523], ["O", 0.8325, 0.1146, 0.696], ["O", 0.5699, 0.4877, 0.8006], ["N", 0.8459, 0.8762, 0.6601], ["O", 0.4649, 0.4719, 0.6066], ["Ge", 0.8353, 0.0434, 0.6617], ["O", 0.9056, 0.9707, 0.7995], ["Ge", 0.4334, 0.9832, 0.6735], ["O", 0.014, 0.7169, 0.9164], ["Sc", 0.8386, 0.9914, 0.9449], ["O", 0.0366, 0.6897, 0.6582], ["O", 0.4341, 0.9096, 0.8379], ["O", 0.319, 0.1744, 0.6061], ["O", 0.6879, 0.3484, 0.9671], ["O", 0.1772, 0.409, 0.8844], ["Ge", 0.1504, 0.7063, 0.8971], ["O", 0.6743, 0.01, 0.6449], ["Ge", 0.717, 0.0883, 0.7291], ["O", 0.5302, 0.0086, 0.6043], ["Ge", 0.4804, 0.5719, 0.8188], ["N", 0.4283, 0.6851, 0.7391], ["O", 0.8447, 0.8756, 0.8571], ["O", 0.9991, 0.0013, 0.9655], ["Ge", 0.0711, 0.4405, 0.8613], ["N", 0.5974, 0.5668, 0.7301], ["Ge", 0.6298, 0.2036, 0.9436], ["O", 0.1688, 0.3624, 0.9643], ["O", 0.9747, 0.9803, 0.6055], ["Ge", 0.3021, 0.3195, 0.6201], ["Ge", 0.4684, 0.9106, 0.8733], ["O", 0.6849, 0.8276, 0.9671], ["O", 0.9051, 0.4693, 0.7018], ["Ge", 0.5186, 0.85, 0.6226], ["Ge", 0.3472, 0.4177, 0.8842], ["O", 0.1714, 0.5038, 0.8308], ["O", 0.0168, 0.4947, 0.606], ["N", 0.7184, 0.0931, 0.8066], ["N", 0.4065, 0.5708, 0.6843], ["N", 0.4624, 0.4897, 0.9157], ["Sc", 0.7212, 0.3358, 0.6851], ["O", 0.5549, 0.1532, 0.6572], ["O", 0.1693, 0.8248, 0.9655], ["N", 0.0032, 0.5175, 0.9653], ["O", 0.8339, 0.1905, 0.6039], ["N", 0.3224, 0.8698, 0.897], ["Ge", 0.7517, 0.4942, 0.81], ["Ge", 0.6777, 0.1833, 0.6276], ["O", 0.2028, 0.6765, 0.7035], ["O", 0.6413, 0.1867, 0.7175], ["O", 0.5256, 0.5392, 0.966], ["O", 0.9926, 0.1894, 0.6496], ["Ge", 0.0052, 0.1825, 0.7168], ["Ge", 0.4988, 0.4688, 0.6998], ["O", 0.5602, 0.8091, 0.8747], ["O", 0.5265, 0.239, 0.9198], ["O", 0.7143, 0.735, 0.7704]]}, "structure_after_r2scan": {"lattice_angstrom": [[9.228, 5.328, 0.0], [-9.228, 5.328, 0.0], [0.0, 0.0, 47.978]], "sites_fractional": [["Si", 0.9989, 0.495, 0.5715], ["Si", 0.1628, 0.828, 0.5719], ["Si", 0.9942, 0.9935, 0.5714], ["Si", 0.1581, 0.3288, 0.5703], ["Si", 0.333, 0.6653, 0.5705], ["Si", 0.3278, 0.1625, 0.5716], ["Si", 0.4908, 0.4909, 0.5724], ["Si", 0.6624, 0.8257, 0.5708], ["Si", 0.5008, 0.9985, 0.5695], ["Si", 0.6596, 0.3241, 0.572], ["Si", 0.8302, 0.6629, 0.5721], ["Si", 0.8302, 0.1646, 0.5695], ["C", 0.1644, 0.6623, 0.5582], ["C", 0.3315, 0.9971, 0.5592], ["C", 0.1615, 0.1616, 0.5581], ["C", 0.3293, 0.4968, 0.5581], ["C", 0.499, 0.8309, 0.5576], ["C", 0.4964, 0.3288, 0.5586], ["C", 0.6615, 0.6587, 0.5588], ["C", 0.829, 0.996, 0.5582], ["C", 0.6643, 0.1636, 0.557], ["C", 0.8298, 0.4951, 0.5602], ["C", 0.9969, 0.8289, 0.5582], ["C", 0.9951, 0.33, 0.557], ["Si", 0.166, 0.6655, 0.5189], ["Si", 0.3329, 0.9998, 0.5191], ["Si", 0.1656, 0.1654, 0.5189], ["Si", 0.3328, 0.4995, 0.5188], ["Si", 0.5002, 0.8329, 0.5184], ["Si", 0.4995, 0.3328, 0.5191], ["Si", 0.6655, 0.6647, 0.5191], ["Si", 0.8326, 0.9992, 0.5187], ["Si", 0.6662, 0.1664, 0.5182], ["Si", 0.8326, 0.4993, 0.5195], ["Si", 0.9995, 0.8325, 0.519], ["Si", 0.9995, 0.3331, 0.5182], ["C", 0.1667, 0.5, 0.5057], ["C", 0.3333, 0.8333, 0.5057], ["C", 0.1667, 1.0, 0.5057], ["C", 0.3333, 0.3333, 0.5057], ["C", 0.5, 0.6667, 0.5057], ["C", 0.5, 0.1667, 0.5057], ["C", 0.6667, 0.5, 0.5057], ["C", 0.8333, 0.8333, 0.5057], ["C", 0.6667, 1.0, 0.5057], ["C", 0.8333, 0.3333, 0.5057], ["C", 0.0, 0.6667, 0.5057], ["C", 0.0, 0.1667, 0.5057], ["Si", 0.1667, 0.5, 0.4662], ["Si", 0.3333, 0.8333, 0.4662], ["Si", 0.1667, 1.0, 0.4662], ["Si", 0.3333, 0.3333, 0.4662], ["Si", 0.5, 0.6667, 0.4662], ["Si", 0.5, 0.1667, 0.4662], ["Si", 0.6667, 0.5, 0.4662], ["Si", 0.8333, 0.8333, 0.4662], ["Si", 0.6667, 1.0, 0.4662], ["Si", 0.8333, 0.3333, 0.4662], ["Si", 0.0, 0.6667, 0.4662], ["Si", 0.0, 0.1667, 0.4662], ["C", 0.1667, 0.6667, 0.4531], ["C", 0.3333, 0.0, 0.4531], ["C", 0.1667, 0.1667, 0.4531], ["C", 0.3333, 0.5, 0.4531], ["C", 0.5, 0.8333, 0.4531], ["C", 0.5, 0.3333, 0.4531], ["C", 0.6667, 0.6667, 0.4531], ["C", 0.8333, 0.0, 0.4531], ["C", 0.6667, 0.1667, 0.4531], ["C", 0.8333, 0.5, 0.4531], ["C", 0.0, 0.8333, 0.4531], ["C", 0.0, 0.3333, 0.4531], ["Si", 0.1667, 0.6667, 0.4137], ["Si", 0.3333, 0.0, 0.4137], ["Si", 0.1667, 0.1667, 0.4137], ["Si", 0.3333, 0.5, 0.4137], ["Si", 0.5, 0.8333, 0.4137], ["Si", 0.5, 0.3333, 0.4137], ["Si", 0.6667, 0.6667, 0.4137], ["Si", 0.8333, 0.0, 0.4137], ["Si", 0.6667, 0.1667, 0.4137], ["Si", 0.8333, 0.5, 0.4137], ["Si", 0.0, 0.8333, 0.4137], ["Si", 0.0, 0.3333, 0.4137], ["C", 1.0, 0.5, 0.4007], ["C", 0.1667, 0.8333, 0.4007], ["C", 0.0, 0.0, 0.4007], ["C", 0.1667, 0.3333, 0.4007], ["C", 0.3333, 0.6667, 0.4007], ["C", 0.3333, 0.1667, 0.4007], ["C", 0.5, 0.5, 0.4007], ["C", 0.6667, 0.8333, 0.4007], ["C", 0.5, 1.0, 0.4007], ["C", 0.6667, 0.3333, 0.4007], ["C", 0.8333, 0.6667, 0.4007], ["C", 0.8333, 0.1667, 0.4007], ["Si", 1.0, 0.5, 0.3613], ["Si", 0.1667, 0.8333, 0.3613], ["Si", 0.0, 0.0, 0.3613], ["Si", 0.1667, 0.3333, 0.3613], ["Si", 0.3333, 0.6667, 0.3613], ["Si", 0.3333, 0.1667, 0.3613], ["Si", 0.5, 0.5, 0.3613], ["Si", 0.6667, 0.8333, 0.3613], ["Si", 0.5, 1.0, 0.3613], ["Si", 0.6667, 0.3333, 0.3613], ["Si", 0.8333, 0.6667, 0.3613], ["Si", 0.8333, 0.1667, 0.3613], ["C", 0.1667, 0.6667, 0.3481], ["C", 0.3333, 0.0, 0.3481], ["C", 0.1667, 0.1667, 0.3481], ["C", 0.3333, 0.5, 0.3481], ["C", 0.5, 0.8333, 0.3481], ["C", 0.5, 0.3333, 0.3481], ["C", 0.6667, 0.6667, 0.3481], ["C", 0.8333, 0.0, 0.3481], ["C", 0.6667, 0.1667, 0.3481], ["C", 0.8333, 0.5, 0.3481], ["C", 0.0, 0.8333, 0.3481], ["C", 0.0, 0.3333, 0.3481], ["H", 0.1667, 0.6667, 0.3258], ["H", 0.3333, 0.0, 0.3258], ["H", 0.1667, 0.1667, 0.3258], ["H", 0.3333, 0.5, 0.3258], ["H", 0.5, 0.8333, 0.3258], ["H", 0.5, 0.3333, 0.3258], ["H", 0.6667, 0.6667, 0.3258], ["H", 0.8333, 0.0, 0.3258], ["H", 0.6667, 0.1667, 0.3258], ["H", 0.8333, 0.5, 0.3258], ["H", 0.0, 0.8333, 0.3258], ["H", 0.0, 0.3333, 0.3258], ["Si", 0.9983, 0.5023, 0.002], ["Si", 0.1707, 0.837, 0.0004], ["Si", 0.0026, 0.0032, 0.9993], ["Si", 0.1681, 0.3377, 0.9999], ["Si", 0.3339, 0.6688, 0.0027], ["Si", 0.3369, 0.1778, 0.9965], ["Si", 0.5082, 0.511, 0.9991], ["Si", 0.6728, 0.8371, 0.0006], ["Si", 0.5076, 0.0086, 0.9977], ["Si", 0.6714, 0.337, 0.0004], ["Si", 0.8363, 0.6713, 0.0011], ["Si", 0.8358, 0.1671, 0.0008], ["C", 0.1677, 0.6701, 0.0145], ["C", 0.3374, 0.0077, 0.0105], ["C", 0.1701, 0.1717, 0.0116], ["C", 0.337, 0.5024, 0.0131], ["C", 0.5027, 0.8381, 0.0122], ["C", 0.5033, 0.3394, 0.0115], ["C", 0.6711, 0.671, 0.0138], ["C", 0.8374, 0.0027, 0.0142], ["C", 0.6699, 0.1702, 0.0133], ["C", 0.8339, 0.5037, 0.014], ["C", 0.0046, 0.8376, 0.013], ["C", 0.0021, 0.3365, 0.0133], ["Si", 0.1665, 0.6673, 0.0532], ["Si", 0.3341, 0.0019, 0.0514], ["Si", 0.1674, 0.1675, 0.0518], ["Si", 0.334, 0.4997, 0.0525], ["Si", 0.5007, 0.8349, 0.0521], ["Si", 0.5, 0.3341, 0.0517], ["Si", 0.6675, 0.6672, 0.0527], ["Si", 0.834, 0.0001, 0.0527], ["Si", 0.6666, 0.1665, 0.0524], ["Si", 0.8331, 0.5004, 0.0529], ["Si", 0.0007, 0.8342, 0.0524], ["Si", 0.0003, 0.3336, 0.0526], ["C", 0.1667, 0.5, 0.0655], ["C", 0.3333, 0.8333, 0.0655], ["C", 0.1667, 1.0, 0.0655], ["C", 0.3333, 0.3333, 0.0655], ["C", 0.5, 0.6667, 0.0655], ["C", 0.5, 0.1667, 0.0655], ["C", 0.6667, 0.5, 0.0655], ["C", 0.8333, 0.8333, 0.0655], ["C", 0.6667, 1.0, 0.0655], ["C", 0.8333, 0.3333, 0.0655], ["C", 0.0, 0.6667, 0.0655], ["C", 0.0, 0.1667, 0.0655], ["Si", 0.1667, 0.5, 0.105], ["Si", 0.3333, 0.8333, 0.105], ["Si", 0.1667, 1.0, 0.105], ["Si", 0.3333, 0.3333, 0.105], ["Si", 0.5, 0.6667, 0.105], ["Si", 0.5, 0.1667, 0.105], ["Si", 0.6667, 0.5, 0.105], ["Si", 0.8333, 0.8333, 0.105], ["Si", 0.6667, 1.0, 0.105], ["Si", 0.8333, 0.3333, 0.105], ["Si", 0.0, 0.6667, 0.105], ["Si", 0.0, 0.1667, 0.105], ["C", 0.1667, 0.6667, 0.1181], ["C", 0.3333, 0.0, 0.1181], ["C", 0.1667, 0.1667, 0.1181], ["C", 0.3333, 0.5, 0.1181], ["C", 0.5, 0.8333, 0.1181], ["C", 0.5, 0.3333, 0.1181], ["C", 0.6667, 0.6667, 0.1181], ["C", 0.8333, 0.0, 0.1181], ["C", 0.6667, 0.1667, 0.1181], ["C", 0.8333, 0.5, 0.1181], ["C", 0.0, 0.8333, 0.1181], ["C", 0.0, 0.3333, 0.1181], ["Si", 0.1667, 0.6667, 0.1574], ["Si", 0.3333, 0.0, 0.1574], ["Si", 0.1667, 0.1667, 0.1574], ["Si", 0.3333, 0.5, 0.1574], ["Si", 0.5, 0.8333, 0.1574], ["Si", 0.5, 0.3333, 0.1574], ["Si", 0.6667, 0.6667, 0.1574], ["Si", 0.8333, 0.0, 0.1574], ["Si", 0.6667, 0.1667, 0.1574], ["Si", 0.8333, 0.5, 0.1574], ["Si", 0.0, 0.8333, 0.1574], ["Si", 0.0, 0.3333, 0.1574], ["C", 1.0, 0.5, 0.1704], ["C", 0.1667, 0.8333, 0.1704], ["C", 0.0, 0.0, 0.1704], ["C", 0.1667, 0.3333, 0.1704], ["C", 0.3333, 0.6667, 0.1704], ["C", 0.3333, 0.1667, 0.1704], ["C", 0.5, 0.5, 0.1704], ["C", 0.6667, 0.8333, 0.1704], ["C", 0.5, 1.0, 0.1704], ["C", 0.6667, 0.3333, 0.1704], ["C", 0.8333, 0.6667, 0.1704], ["C", 0.8333, 0.1667, 0.1704], ["Si", 1.0, 0.5, 0.2099], ["Si", 0.1667, 0.8333, 0.2099], ["Si", 0.0, 0.0, 0.2099], ["Si", 0.1667, 0.3333, 0.2099], ["Si", 0.3333, 0.6667, 0.2099], ["Si", 0.3333, 0.1667, 0.2099], ["Si", 0.5, 0.5, 0.2099], ["Si", 0.6667, 0.8333, 0.2099], ["Si", 0.5, 1.0, 0.2099], ["Si", 0.6667, 0.3333, 0.2099], ["Si", 0.8333, 0.6667, 0.2099], ["Si", 0.8333, 0.1667, 0.2099], ["C", 0.1667, 0.6667, 0.2231], ["C", 0.3333, 0.0, 0.2231], ["C", 0.1667, 0.1667, 0.2231], ["C", 0.3333, 0.5, 0.2231], ["C", 0.5, 0.8333, 0.2231], ["C", 0.5, 0.3333, 0.2231], ["C", 0.6667, 0.6667, 0.2231], ["C", 0.8333, 0.0, 0.2231], ["C", 0.6667, 0.1667, 0.2231], ["C", 0.8333, 0.5, 0.2231], ["C", 0.0, 0.8333, 0.2231], ["C", 0.0, 0.3333, 0.2231], ["H", 0.1667, 0.6667, 0.2454], ["H", 0.3333, 0.0, 0.2454], ["H", 0.1667, 0.1667, 0.2454], ["H", 0.3333, 0.5, 0.2454], ["H", 0.5, 0.8333, 0.2454], ["H", 0.5, 0.3333, 0.2454], ["H", 0.6667, 0.6667, 0.2454], ["H", 0.8333, 0.0, 0.2454], ["H", 0.6667, 0.1667, 0.2454], ["H", 0.8333, 0.5, 0.2454], ["H", 0.0, 0.8333, 0.2454], ["H", 0.0, 0.3333, 0.2454], ["Ge", 0.8249, 0.8208, 0.6221], ["N", 0.2691, 0.9597, 0.6859], ["O", 0.7743, 0.2278, 0.9207], ["O", 0.3406, 0.265, 0.7119], ["Ge", 0.9017, 0.843, 0.6954], ["O", 0.0403, 0.561, 0.8712], ["O", 0.6377, 0.9096, 0.752], ["O", 0.8343, 0.1543, 0.9672], ["O", 0.804, 0.0059, 0.9009], ["O", 0.4096, 0.4422, 0.8505], ["O", 0.5004, 0.7591, 0.9275], ["Ge", 0.9938, 0.325, 0.6275], ["N", 0.8837, 0.1408, 0.7479], ["N", 0.8721, 0.2506, 0.8596], ["Ge", 0.767, 0.1459, 0.8892], ["O", 0.3937, 0.8027, 0.7868], ["Ge", 0.0213, 0.623, 0.6926], ["N", 0.1454, 0.3225, 0.6058], ["Ge", 0.7568, 0.2192, 0.8285], ["N", 0.5161, 0.0179, 0.9615], ["O", 0.1612, 0.8165, 0.6051], ["O", 0.6461, 0.3, 0.8311], ["O", 0.1958, 0.5808, 0.9201], ["Ge", 0.6359, 0.5162, 0.7633], ["O", 0.2763, 0.2034, 0.8975], ["Ge", 0.3934, 0.2708, 0.9277], ["O", 0.3351, 0.502, 0.7919], ["O", 0.4927, 0.8746, 0.6977], ["O", 0.9561, 0.7292, 0.7094], ["O", 0.3365, 0.2, 0.9621], ["Ge", 0.8589, 0.0727, 0.7848], ["O", 0.8231, 0.3016, 0.6477], ["Ge", 0.5322, 0.8712, 0.8118], ["O", 0.2787, 0.2935, 0.6565], ["Sc", 0.3775, 0.8292, 0.9396], ["Ge", 0.2396, 0.0959, 0.6964], ["O", 0.5985, 0.414, 0.6795], ["O", 0.1281, 0.536, 0.7715], ["N", 0.5851, 0.7313, 0.8188], ["Ge", 0.3209, 0.6338, 0.7708], ["O", 0.747, 0.4478, 0.7731], ["N", 0.6566, 0.8117, 0.6074], ["O", 0.816, 0.6383, 0.8219], ["Ge", 0.5503, 0.6294, 0.9331], ["O", 0.7458, 0.8208, 0.7127], ["O", 0.3523, 0.6914, 0.6049], ["Ge", 0.7781, 0.7849, 0.8209], ["O", 0.7216, 0.7258, 0.9139], ["O", 0.3828, 0.8236, 0.6483], ["N", 0.0503, 0.0317, 0.7054], ["Ge", 0.2139, 0.4009, 0.6738], ["O", 0.5969, 0.0651, 0.8739], ["Ge", 0.0579, 0.41, 0.7985], ["O", 0.3135, 0.6558, 0.9683], ["O", 0.0136, 0.2289, 0.7988], ["Ge", 0.7189, 0.8259, 0.8849], ["O", 0.8474, 0.6711, 0.9666], ["Ge", 0.3674, 0.6837, 0.7049], ["Sc", 0.1626, 0.6756, 0.6306], ["Ge", 0.6193, 0.7331, 0.7403], ["O", 0.8829, 0.3851, 0.8091], ["O", 0.642, 0.2931, 0.6056], ["O", 0.1298, 0.4675, 0.6516], ["O", 0.1128, 0.3309, 0.7049], ["Ge", 0.9954, 0.6698, 0.9519], ["O", 0.8263, 0.6717, 0.6067], ["Ge", 0.1542, 0.5022, 0.9526], ["O", 0.8237, 0.0888, 0.6963], ["O", 0.5513, 0.4526, 0.8002], ["N", 0.8436, 0.8653, 0.6594], ["O", 0.4604, 0.4661, 0.6065], ["Ge", 0.8311, 0.0309, 0.6612], ["O", 0.889, 0.9366, 0.7996], ["Ge", 0.4301, 0.9669, 0.6745], ["O", 0.0088, 0.698, 0.9163], ["Sc", 0.8376, 0.9981, 0.9461], ["O", 0.0327, 0.6741, 0.6584], ["O", 0.4154, 0.875, 0.8373], ["O", 0.3159, 0.1683, 0.6058], ["O", 0.6839, 0.3385, 0.9665], ["O", 0.1551, 0.368, 0.8835], ["Ge", 0.1415, 0.6813, 0.8972], ["O", 0.6698, 0.9995, 0.6451], ["Ge", 0.7026, 0.0558, 0.7286], ["O", 0.5286, 0.0012, 0.6045], ["Ge", 0.4601, 0.5348, 0.8184], ["N", 0.4156, 0.6575, 0.7392], ["O", 0.8276, 0.8438, 0.8564], ["O", 0.9979, 0.0021, 0.9656], ["Ge", 0.0541, 0.41, 0.8609], ["N", 0.5773, 0.535, 0.7306], ["Ge", 0.6267, 0.1899, 0.944], ["O", 0.1662, 0.3546, 0.9649], ["O", 0.9708, 0.974, 0.6054], ["Ge", 0.2982, 0.3122, 0.6198], ["Ge", 0.454, 0.882, 0.8726], ["O", 0.6878, 0.8359, 0.9672], ["O", 0.8958, 0.449, 0.7016], ["Ge", 0.5157, 0.8414, 0.6227], ["Ge", 0.325, 0.3784, 0.8836], ["O", 0.1517, 0.4741, 0.8301], ["O", 0.0131, 0.4876, 0.6059], ["N", 0.7001, 0.0558, 0.8067], ["N", 0.3917, 0.5457, 0.685], ["N", 0.4364, 0.4558, 0.9152], ["Sc", 0.7116, 0.3147, 0.6853], ["O", 0.5461, 0.1365, 0.6573], ["O", 0.1655, 0.8181, 0.9653], ["N", 0.0001, 0.5106, 0.9654], ["O", 0.8306, 0.1844, 0.6041], ["N", 0.3126, 0.8454, 0.8968], ["Ge", 0.7317, 0.457, 0.8099], ["Ge", 0.6703, 0.173, 0.6273], ["O", 0.1929, 0.6563, 0.7047], ["O", 0.6304, 0.1576, 0.7169], ["O", 0.5248, 0.5342, 0.9652], ["O", 0.9871, 0.1816, 0.6501], ["Ge", 0.9947, 0.159, 0.7173], ["Ge", 0.4815, 0.4416, 0.6998], ["O", 0.5453, 0.7801, 0.8739], ["O", 0.5221, 0.2212, 0.9196], ["O", 0.7026, 0.703, 0.7703]]}, "definitions": "The barrier for holes is the channel's valence edge less the insulator's, and that for electrons is the insulator's conduction edge less the channel's. By our own rule, the glass's valence edge passes over one filled level for every 20 anions, which in oxides usually puts it 0.2 to 0.7 eV under the highest, and with nitrogen can put it further. Its conduction edge passes over up to as many empty levels that are spread over fewer than ten atoms.", "run_times": ["r²SCAN and HSE06 on the channel's crystal (8 atoms): 8 s on 16 vCPUs (Intel Xeon).", "melt, quench and vibrations of the glass with PET-MAD, 6 runs (111 atoms): 2,089 to 2,262 s each on 4 vCPUs (AMD EPYC).", "r²SCAN relaxation of the glass in the DFT code, 6 runs (111 atoms): 370 to 761 s each on 16 vCPUs (AMD EPYC, Intel Xeon).", "levels of the glass in the DFT code, once with HSE06 and twice with dielectric-dependent PBE0, 6 runs (111 atoms): 310 to 1,553 s each on 16 vCPUs (AMD EPYC, Intel Xeon).", "melt and quench of the insulator on the channel with PET-MAD, 10 runs (290 atoms): 1,181 to 2,045 s each on 16 vCPUs (AMD EPYC).", "r²SCAN relaxation of the stack in the DFT code, 10 runs (386 atoms): 203 to 824 s each on 16 vCPUs (AMD EPYC, Intel Xeon)."]}